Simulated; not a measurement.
{"formula": "MgO", "space_group": "Fm-3m", "property": "point defect", "of": {"defect": "C on O's site"}, "method": {"name": "DD-RSH-CAM supercell at one k-point, with the atoms relaxed from where r²SCAN left them after a search in PBEsol, and corrected for its size, with r²SCAN's changes of energy in a larger supercell of 160 atoms", "program": "VASP 6.6.1, with our DFT code for the band gap and the permittivities, and pydefect 0.10.1 for the correction", "known_error": "Four deep acceptors' levels were 0.4 to 1.2 eV deeper than measured; those tests had no larger supercell and no relaxation in the hybrid."}, "notes": ["In our tests on nine oxides of Zn, Cd or main-group metals, DD-RSH-CAM's gap was always wider than the measured one, by 0.7 eV on average. So this gap may be too wide, and levels may lie nearer one edge or both than is given.", "The remaining notes are on the crystal's structure and ground state.", "The gap in r²SCAN is typically 20 to 30% too narrow, by our tests."], "caution": "Some of these results are doubtful; see the notes after them.", "structure": {"cell": {"a": 4.204}, "sites": [["Mg", "4a", 0, 0, 0], ["O", "4b", 0.5, 0.5, 0.5]], "relaxed_in": "r²SCAN", "starting_structure": "a measured one from the Crystallography Open Database"}, "values": {"host_band_gap_eV": 8.57, "stable_charges": null, "transition_levels": [{"charges": "+4/0", "above_valence_band_eV": null, "below_conduction_band_eV": null}, {"charges": "0/-1", "above_valence_band_eV": 5.21, "below_conduction_band_eV": 3.36}, {"charges": "-1/-2", "above_valence_band_eV": 6.3, "below_conduction_band_eV": 2.27}], "capture_of_a_carrier": {"charge_before": -1, "captures": "hole", "zero_phonon_line_eV": 5.21, "relaxation_energy_eV": 1.24, "mean_phonon_energy_meV": 74, "huang_rhys_factor": 16.8, "classical_barrier_to_nonradiative_capture_eV": 3.19, "emission_peak_if_radiative_eV": 3.97, "emission_width_at_300_K_eV": 0.75}}, "ground_state": {"method": "r²SCAN", "program": "our DFT code", "energy_above_hull_meV_per_atom": 0, "magnetic_order": "none"}, "notes_on_the_results": {"notes": ["Charges from +4 to −2 were calculated, in a supercell of 78 atoms whose images lie 9.9 Å apart. There, at one mean-value k-point, away from Γ, VASP relaxed 21 defect structures with PBEsol, and then, with r²SCAN, the best at each charge that the defect held. A relaxation stops, often at its first step in the second functional, once it is predicted to gain under 4 meV more in the first or 8 meV in the second, and that gain is counted. One that runs out of steps may have up to 50 meV left. The size correction (after Kumagai and Oba) uses a static permittivity of 9.8.", "VASP then relaxed the perfect cell and seven of the defect's structures in DD-RSH-CAM, on the same lattice. The perfect cell's atoms hardly moved. The valence-band top is the perfect cell's highest level, moved by r²SCAN's step from its k-point to the true top, and the gap of 8.6 eV is DD-RSH-CAM's by our DFT code. DD-RSH-CAM's share of exact exchange falls from 100% at short range to 33% at long range, which is the inverse of the crystal's electronic permittivity, and is half way between at 0.3 Å.", "The study in r²SCAN has these doubts. The closed shell at a charge of +2 came out unstable beside a stable open one, from whose structure it wasn't started. So a lower form or spin of it may have been missed, and its energy and levels aren't settled. The hybrid started only from its structures, so a level beside a charge of +2 isn't settled here either.", "With r²SCAN, VASP also relaxed the states that are stable or nearly so in a larger supercell, of 160 atoms whose images lie 12.6 Å apart, and corrected them likewise. That changed their energies by +0.18 eV at +4, +0.08 eV at +3, 0.00 eV at +2, 0.00 eV at +1, −0.01 eV at 0, +0.01 eV at −1 and +0.03 eV at −2. DD-RSH-CAM wasn't run in that cell, and its energies at those charges are given the same changes.", "As the Fermi level rises through the gap, the defect's charge seems to go from +4 to 0, then −1, then −2. (+4/0) isn't settled, and came out 3.37 eV above the valence-band top and 5.19 eV below the conduction-band bottom. It takes more than one electron at once (negative U), and there the charge +3 lies 1.03 eV higher, +2 lies 1.10 eV higher and +1 lies 0.22 eV higher. (0/−1) lies 5.21 eV above the valence-band top and 3.36 eV below the conduction-band bottom. (−1/−2) lies 6.30 eV above the valence-band top and 2.27 eV below the conduction-band bottom.", "Counting from the valence-band top, the study from r²SCAN's energies, in HSE06's gap of 6.5 eV, has (+4/+1) at 1.72 eV; (+1/0) at 2.13 eV; (0/−1) at 3.89 eV; (−1/−2) at 5.13 eV. That puts (+4/+1) 4.82 eV, (+1/0) 4.41 eV, (0/−1) 2.66 eV and (−1/−2) 1.42 eV below HSE06's conduction-band bottom. Not all of that study's levels are settled.", "At a charge of −2, it has 6 Mg at 2.06 Å, where O had 6 Mg at 2.10 Å. At a charge of −1, with one unpaired electron and 64% of the atoms' spin on one C, it has 6 Mg at 2.12 Å, where O had 6 Mg at 2.10 Å. At a charge of 0, with two unpaired electrons and 69% of the atoms' spin on one C, it has 6 Mg at 2.19 Å, where O had 6 Mg at 2.10 Å. At a charge of +4, it has 3 O at 1.44 Å and 3 Mg at 2.14 Å, where O had 6 Mg at 2.10 Å, and lies 1.8 Å off the site.", "The defect's own relaxation in DD-RSH-CAM gained 0.06 eV at +4, 0.08 eV at +3, 0.12 eV at +2, 0.01 eV at +1, 0.02 eV at 0, 0.00 eV at −1 and 0.01 eV at −2.", "At a charge of −1 the defect can capture a hole from the valence-band top, which frees 5.21 eV. The atoms then move, by 1.3 amu^½ Å in mass-weighted distance, and give 1.24 eV to phonons, so the emission peaks at 3.97 eV. Of that relaxation, 0.52 eV is the correction for the cell's size, mostly for the ions' polarisation beyond it. The motion and its forces are only those within the cell. By the forces that set off that motion, the phonons' mean energy is 74 meV, and so the Huang–Rhys factor is 17. That makes the band 0.71 eV wide at half its height in the cold, and 0.75 eV at 300 K. The two states' parabolas cross 3.2 eV up, which is the classical barrier to capture without light. Any error in DD-RSH-CAM's gap passes into these energies. Stiff modes rule the phonons' mean energy, so the Huang–Rhys factor is a lower bound. This hybrid's light wasn't checked against measurement.", "No charge more positive than +4 was calculated, though it may reach one, so a level may be missing. Each charge's spin was chosen in PBEsol, at a k-point that splits degenerate levels, so a higher one may be the true one. Only the nearest neighbours are listed, so longer bonds may be left out.", "The remaining notes are on the crystal's structure and ground state.", "Learned potentials relaxed some other structures of this formula and put them higher, and DFT didn't calculate them, so one may still be lower."]}, "run_times": {"this_property": ["Our DFT code, r²SCAN DFPT permittivity and Born charges with their ground state (2 atoms, 8×8×8 k-mesh, 8×8×8 k-mesh for the density and further k-points of its own for the field's response): 7 s on 4 vCPUs (Intel Xeon).", "Our DFT code, RPA@r²SCAN dielectric matrix at one q-point with its ground state (2 atoms, 3×3×3 k-mesh, 167 empty bands, 150 eV screening cutoff): 1 s on 4 vCPUs (Intel Xeon).", "Our DFT code, DD-RSH-CAM single point (2 atoms, 7×7×7 k-mesh): 2 s on 16 vCPUs (Intel Xeon).", "Our DFT code, r²SCAN single point (2 atoms, 8×8×8 k-mesh): 4 s on 4 vCPUs (Intel Xeon).", "Our DFT code, HSE06 single point (2 atoms, 7×7×7 k-mesh): 2 s on 16 vCPUs (Intel Xeon).", "Our DFT code, r²SCAN single point with band energies (2 atoms, 10×10×10 k-mesh, bands at 4 k-points): 6 s on 4 vCPUs (Intel Xeon).", "Our DFT code, r²SCAN DFPT Γ-point phonons, permittivity and Born charges with their ground state (2 atoms, 8×8×8 k-mesh, 8×8×8 k-mesh for the density and further k-points of its own for the field's response): 7 s on 4 vCPUs (Intel Xeon).", "pydefect, finite-size charge corrections, 36 runs: 2 to 3 s each on 4 vCPUs (AMD EPYC), summing to 94 s.", "Its runs, timed or not, include those on the perfect crystal, and the semilocal search for the defect's structures."]}}